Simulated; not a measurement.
{"formula": "Na4FeAl3O8", "space_group": "P1", "property": "magnetic ground state among collinear orders", "method": {"name": "r²SCAN+U (U = 2.5 eV on Fe)", "program": "dft", "known_error": "On oxides and halides with a U in our tests, it told rightly whether a magnet has a net moment or is an antiferromagnet in 158 of 184, missed measured ordered moments by 0.3 μB on average, and gave an order to 10 of 11 that really have none. Its competing phases and elements may have used any of our builds. Put on one zero, their energies agreed within 0.13 meV per atom in nine of ten, but about one magnetic run in fifty ended in another state."}, "notes": ["The moments are spins alone, and a site's is that within a sphere whose radius is about 0.4 of its atom's shortest bond.", "A label such as O3 counts that element's sites, in the structure's order.", "In our tests on oxides, the gap in r²SCAN with a U missed measured ones by 0.5 eV on average, and was about as often too wide as too narrow."], "caution": "Some of these results are doubtful; see the notes after them.", "values": {"magnetic_order": "ferromagnetic", "kind_of_order_is_decided_in_this_method": false, "net_moment_μB_per_formula_unit": 5.0, "magnetisation_T": 0.29, "site_moments_μB": {"Fe": 3.79, "O3": 0.15, "O5": 0.15, "O6": 0.14, "O7": 0.16}, "list_of_orders": [{"order": "spins opposed in none of the Fe–Fe pairs at 5.24 Å, none at 5.46 Å and all at 7.05 Å", "energy_meV_per_magnetic_atom": -0.1}, {"order": "parallel spins", "energy_meV_per_magnetic_atom": 0}, {"order": "spins opposed in none of the Fe–Fe pairs at 5.24 Å, all at 5.46 Å and all at 7.05 Å", "energy_meV_per_magnetic_atom": 0.3}, {"order": "spins opposed in none of the Fe–Fe pairs at 5.24 Å, all at 5.46 Å and none at 7.05 Å", "energy_meV_per_magnetic_atom": 0.4}, {"order": "spins opposed in all of the Fe–Fe pairs at 5.24 Å, none at 5.46 Å and all at 7.05 Å", "energy_meV_per_magnetic_atom": 0.4}]}, "structure": {"cell": {"a": 5.24, "b": 5.463, "c": 7.051, "alpha": 90.03, "beta": 89.93, "gamma": 89.9}, "sites": [["Na", "1a", 0, 0, 0], ["Na", "1a", 0.0024, 0.4913, 0.2608], ["Na", "1a", 0.4939, 0.8528, 0.7612], ["Na", "1a", 0.4982, 0.3593, 0.512], ["Fe", "1a", 0.4816, 0.864, 0.257], ["Al", "1a", 0.4845, 0.3646, 1.0049], ["Al", "1a", 0.9796, 0.9923, 0.5136], ["Al", "1a", 0.9846, 0.4918, 0.7572], ["O", "1a", 0.0554, 0.3024, 0.5598], ["O", "1a", 0.0585, 0.8014, 0.7073], ["O", "1a", 0.1285, 0.8968, 0.3017], ["O", "1a", 0.1555, 0.3978, 0.9593], ["O", "1a", 0.5575, 0.0519, 0.0404], ["O", "1a", 0.5562, 0.5297, 0.2143], ["O", "1a", 0.6474, 0.9696, 0.4767], ["O", "1a", 0.6558, 0.4687, 0.8066]], "relaxed_in": "r²SCAN+U (U = 2.5 eV on Fe)", "starting_structure": "a calculated one from the Materials Project"}, "ground_state": {"method": "r²SCAN+U", "program": "dft", "energy_above_hull_meV_per_atom": 15}, "notes_on_the_results": {"notes": ["By their coarse meshes of k-points, the list's energies can be several meV off.", "The lowest orders that were compared lie within 1 meV per magnetic atom of each other, so in this method the crystal would order only below about 10 K, if at all, unless other pairs of spins couple more strongly.", "The magnetic order is undecided, since the lowest states are too close to rank with confidence. One of them has opposed spins and no net moment, and the values are for another.", "No state is clearly lower than this one, of those found from nine collinear starts. The list's distances and energies, per Fe, are from rougher runs with fewer k-points, on the structure relaxed from parallel spins. With the full k-points, and relaxed only where that promised a gain, the best other state lies 0.1 meV per Fe lower. That is so slight that parallel spins are shown by convention. In the rougher runs, an opposed order at +0.8 meV per Fe has a gap in r²SCAN+U that is 0.10 eV wider than parallel spins'. The list leaves out further states, from +0.5 up."]}}